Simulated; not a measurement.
{"formula": "NiC6N2H4Br2", "space_group": "Pmc2_1", "property": "orbital make-up of the electronic states", "method": {"name": "r²SCAN+rVV10, with Löwdin's projections of the states", "program": "our DFT code", "known_error": "In our tests on 61 crystals, our DFT code and VASP agreed within 0.05 eV on a centre and 1 point on a share nine times in ten, but another choice of orbitals often changes a share by 10 to 60% of itself, and typically moves a centre by 0.1 eV, or by 0.3 for an early metal's d and 0.7 for a metal's p."}, "notes": ["Our DFT code projects the states on free atoms' orbitals, made orthogonal by Löwdin's method, and our own script averages over energy, so counts and shares are approximate.", "A shell's centre is the mean energy of the middle 80% of its filled states, over all its element's atoms, and its marks are the means around their 10% and 90% points. Its count includes its share of the bonds, so a formally empty shell has one too.", "What a shell has below the lowest energy that is counted, as in the 2s bands of N, O and F, is left out, so its count can be short.", "Energies are from the valence-band top, and states are counted down to −12 eV. A shell may have gaps between its marks, so its centre is a mean and needn't be a level. Weight in a distant band can pull a mark far out, and the centre too.", "The shares of the highest filled and the lowest empty state are means over any states that are degenerate with them. Those within 0.3 eV can differ, since a flatter band nearby can outweigh that state.", "The rest of the states lies in shells that aren't named, such as most elements' outer s, or in no orbital, as between the atoms. Most metals' empty p shells aren't projected on, so their neighbours' counts and shares take in part of that weight.", "These states are calculated without spin–orbit coupling, which would split Br 4p.", "The remaining notes are on the crystal's structure and ground state.", "Without a U, the gap in r²SCAN+rVV10 of a compound with moments on an open d shell can be several times too narrow.", "r²SCAN+rVV10 can choose the wrong magnetic order, or give one to a crystal that really has none."], "caution": "The crystal's structure or ground state is in some doubt; see the notes after the results.", "values": {"filled_shells": {"Ni 3d": {"electrons_per_atom": 8.4, "centre_eV": -2.05, "lower_mark_eV": -4.2, "upper_mark_eV": -0.7}, "C 2p": {"electrons_per_atom": 2.5, "centre_eV": -5.69, "lower_mark_eV": -9.2, "upper_mark_eV": -2.4}, "N 2p": {"electrons_per_atom": 3.4, "centre_eV": -5.25, "lower_mark_eV": -7.9, "upper_mark_eV": -2.7}, "H 1s": {"electrons_per_atom": 0.6, "centre_eV": -6.53, "lower_mark_eV": -9.2, "upper_mark_eV": -4.2}, "Br 4p": {"electrons_per_atom": 5.6, "centre_eV": -1.76, "lower_mark_eV": -3.7, "upper_mark_eV": -0.6}}, "shares_within_0.3_eV_of_the_valence_band_top_percent": {"Br 4p": 71, "Ni 3d": 21, "N 2p": 3, "C 2p": 1, "the rest": 2}, "shares_within_0.3_eV_of_the_conduction_band_bottom_percent": {"Ni 3d": 40, "C 2p": 34, "Br 4p": 12, "N 2p": 10, "the rest": 3}, "shares_of_the_highest_filled_state_percent": {"Br 4p": 82, "Ni 3d": 17, "C 2p": 1}, "shares_of_the_lowest_empty_state_percent": {"C 2p": 57, "N 2p": 19, "Ni 3d": 17, "Br 4p": 4, "the rest": 3}, "other_spins_edge_below_the_valence_band_top_eV": 0.52, "other_spins_edge_above_the_conduction_band_bottom_eV": 0.07, "top_and_bottom_have_opposite_spins": true}, "structure": {"cell": {"a": 3.682, "b": 7.131, "c": 15.83}, "sites": [["Ni", "2a", 0, 0.101, 0], ["C", "2a", 0, 0.1426, 0.3364], ["C", "2a", 0, 0.1591, 0.1841], ["C", "2a", 0, 0.2517, 0.2617], ["C", "2a", 0, 0.4394, 0.1123], ["C", "2a", 0, 0.448, 0.2637], ["C", "2a", 0, 0.459, 0.6872], ["N", "2a", 0, 0.0492, 0.3958], ["N", "2a", 0, 0.2512, 0.1108], ["H", "2a", 0, 0.0078, 0.1807], ["H", "2a", 0, 0.3077, 0.684], ["H", "2a", 0, 0.4772, 0.8233], ["H", "2a", 0, 0.4906, 0.5517], ["Br", "2b", 0.5, 0.1172, 0.5569], ["Br", "2b", 0.5, 0.311, 0.9386]], "relaxed_in": "r²SCAN+rVV10", "starting_structure": "a measured one from the Crystallography Open Database"}, "ground_state": {"method": "r²SCAN+rVV10", "program": "our DFT code", "energy_above_hull_meV_per_atom": 246, "magnetic_order": "ferromagnetic", "kind_of_order_is_decided_in_this_method": false}, "notes_on_the_results": {"notes": ["The remaining notes are on the crystal's structure and ground state.", "The magnetic order is undecided, since the lowest states are too close to rank with confidence."]}, "run_times": {"this_property": ["Our DFT code, r²SCAN+rVV10 single point with density of states (30 atoms, 84 k-points, 480-point k-mesh for the density of states, spin-polarised): 2.8 min on 16 vCPUs (AMD EPYC)."]}}